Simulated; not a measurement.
{"formula": "Ba2NiPdO5", "space_group": "Cmc2_1", "property": "relaxed structure and formation energy", "method": {"name": "r²SCAN+U (U = 2.4 eV on Ni)", "program": "dft", "known_error": "On oxides and halides with a U in our tests, it missed measured formation enthalpies by 0.03 eV per atom and volumes by 1% on average. Its competing phases and elements may have used any of our builds. Put on one zero, their energies agreed within 0.13 meV per atom in nine of ten, but about one magnetic run in fifty ended in another state."}, "notes": ["A learned potential took the relaxation's first steps, and DFT finished it. No distortion of lower symmetry was looked for, except any that an order of spins or orbitals brings, so the crystal may be unstable against one.", "The hull is built from a list of measured and predicted phases of these elements, in the same method. Most of those were relaxed by a learned potential and then loosely by DFT, which in a few left the potential's cell as it was.", "The energies of the metals with a U, and of O₂, F₂ and Cl₂, each have a shift that is fitted to measured formation enthalpies.", "The states at the Fermi level are averaged over about 0.1 eV.", "A label such as Ba1 counts that element's sites, in the structure's order.", "The formation energy is relative to bcc Ba, Ni's fitted energy, fcc Pd (ferromagnetic in r²SCAN, unlike the real metal; the moments lower that metal by about 10 meV per Pd atom) and O₂'s fitted energy.", "Our list of phases has no other structure of this formula, so none was compared.", "r²SCAN+U can choose the wrong magnetic order, or give one to a crystal that really has none."], "caution": "Some of these results are doubtful; see the notes after them.", "structure": {"cell": {"a": 3.469, "b": 14.97, "c": 10.446}, "sites": [["Ba", "4a", 0, 0.1145, 0], ["Ba", "4a", 0, 0.1295, 0.3822], ["Ni", "4a", 0, 0.4382, 0.2334], ["Pd", "4a", 0, 0.2104, 0.6728], ["O", "4a", 0, 0.0718, 0.658], ["O", "4a", 0, 0.2875, 0.0552], ["O", "4a", 0, 0.3087, 0.2934], ["O", "4a", 0, 0.3434, 0.6874], ["O", "4a", 0, 0.4966, 0.3917]], "relaxed_in": "r²SCAN+U (U = 2.4 eV on Ni)", "before_relaxation": {"source": "a calculated one from the Alexandria database", "space_group": "Cmc2_1", "cell": {"a": 3.52, "b": 15.276, "c": 10.525}, "sites": [["Ba", "4a", 0, 0.1148, 0], ["Ba", "4a", 0, 0.1263, 0.3839], ["Ni", "4a", 0, 0.4347, 0.2336], ["Pd", "4a", 0, 0.2128, 0.6732], ["O", "4a", 0, 0.0754, 0.6583], ["O", "4a", 0, 0.2863, 0.0547], ["O", "4a", 0, 0.3051, 0.293], ["O", "4a", 0, 0.3455, 0.6881], ["O", "4a", 0, 0.495, 0.3927]]}}, "values": {"formation_energy_eV_per_atom": -1.75, "energy_above_hull_meV_per_atom": 168, "band_gap_eV": 0.0, "states_at_fermi_level_per_eV_per_atom": 0.15, "unenhanced_sommerfeld_coefficient_mJ_per_K2_per_mol_of_atoms": 0.35, "density_g_per_cm3": 6.36, "volume_Å3_per_atom": 15.07, "magnetic_order": "ferromagnetic", "kind_of_order_is_decided_in_this_method": false, "net_moment_μB_per_formula_unit": 2.61, "dimensions_of_bonding": 3, "is_polar": true, "nearest_neighbours_Å": {"Ni–O": 1.87, "Pd–O": 2.0, "Ba–O": 2.64}, "neighbours": {"Ba1": "8 O at 2.65 to 3.24 Å [1 more O at 3.63 Å]", "Ba2": "8 O at 2.64 to 3.01 Å", "Ni": "4 O (1 at 1.87, 2 at 1.91 and 1 at 2.04 Å) [NiO₄, with angles of 93, 100, 114 and 130°]", "Pd": "6 O at 2.00 to 2.16 Å [PdO₆ octahedron, angles 72 to 109°]", "O1": "2 Ni at 1.91 Å, 1 Pd at 2.08 Å and 2 Ba at 3.01 and 3.24 Å", "O2": "2 Pd at 2.13 Å (109° apart) and 3 Ba (1 at 2.65 and 2 at 2.80 Å)", "O3": "1 Ni at 2.04 Å, 2 Pd at 2.16 Å and 3 Ba (1 at 2.84 and 2 at 3.00 Å)", "O4": "1 Pd at 2.00 Å and 4 Ba (2 at 2.69 and 2 at 2.71 Å)", "O5": "1 Ni at 1.87 Å and 4 Ba (2 at 2.64 and 2 at 2.66 Å)"}, "shortest_distances_of_other_pairs_Å": {"Ni–Pd": 2.89, "Ba–Pd": 3.27, "Ba–Ni": 3.37, "Ba–Ba": 3.47, "Ni–Ni": 3.47, "Pd–Pd": 3.47}, "lowest_mixture_of_other_formulas": [{"formula": "Ba5Pd2O9", "space_group": "P321", "share_of_atoms": 0.356, "formation_energy_eV_per_atom": -2.216, "structure_is_by_analogy": true}, {"formula": "Ba4Pd3O9", "space_group": "P1", "share_of_atoms": 0.356, "formation_energy_eV_per_atom": -1.974, "structure_is_by_analogy": true}, {"formula": "NiO", "space_group": "Fm-3m", "share_of_atoms": 0.178, "formation_energy_eV_per_atom": -1.234, "structure_is_from": "the Materials Project"}, {"formula": "BaNiO3", "space_group": "P6_3/mmc", "share_of_atoms": 0.111, "formation_energy_eV_per_atom": -1.875, "structure_is_from": "the Materials Project"}], "energy_above_that_mixture_meV_per_atom": 168}, "notes_on_the_results": {"notes": ["Through its 8 O, Ba1 shares faces with 3 Ba, edges with 3 Ba, 2 Ni and 3 Pd, and corners with 4 Ba, 2 Ni and 3 Pd. Through its 8 O, Ba2 shares faces with 3 Ba and 1 Pd, edges with 3 Ba and 2 Pd, and corners with 4 Ba, 5 Ni and 2 Pd. Through its 4 O, Ni shares edges with 2 Ba and 2 Pd, and corners with 7 Ba and 2 Ni (Ni–O–Ni 130°). Through its 6 O, Pd shares a face with 1 Ba, edges with 5 Ba, 2 Ni and 2 Pd, and corners with 5 Ba.", "The magnetic order is undecided, since the lowest states are too close to rank with confidence.", "Occupations of the d shells' natural orbitals, out of 1 for each spin, with U = 2.4 eV on Ni: Ni, majority 1.00 × 2, 0.99 × 3 and minority 0.99 × 2, 0.86, 0.22, 0.17.", "The electrons with a U may settle in several states, and this is the lowest that a search found in this cell.", "Its electrons could fill whole bands, but these overlap the next by at least 0.72 eV.", "The crystal comes out as a metal with its U, which suits insulators: a U favours moments, and an order of charges or orbitals that would open a gap can be missed."]}, "run_times": {"relaxation_and_ground_state": ["The learned potential PET-OMat, first guess at the structure, which DFT may not use (18 atoms): 11 s on 4 vCPUs (AMD EPYC).", "r²SCAN+U single point, 5 runs (18 atoms): from 21 s (20 k-points, spin-polarised, light settings) to 45 s (40 k-points, spin-polarised) on 4 vCPUs (AMD EPYC), summing to 2.6 min.", "r²SCAN+U single point, 19 runs (spin-polarised): from 18 s (18 atoms, 120 k-points, light settings) to 9.6 min (36 atoms, 270 k-points) on 16 vCPUs (AMD EPYC), summing to 38 min.", "r²SCAN+U search for the lowest filling of the orbitals, 2 runs (18 atoms, 10 k-points, spin-polarised, light settings): 33 s to 2.3 min each on 4 vCPUs (AMD EPYC).", "r²SCAN+U relaxation, 2 runs (spin-polarised, 6 steps): 60 s (18 atoms, 144 k-points) and 4.3 min (36 atoms, 72 k-points) on 16 vCPUs (AMD EPYC).", "r²SCAN+U single point with band energies, 3 runs (18 atoms, 540 k-points, spin-polarised): from 60 s (bands at 15 k-points) to 95 s (bands at 181 k-points) on 16 vCPUs (AMD EPYC), summing to 3.7 min.", "Together these used 13 vCPU-hours."]}}